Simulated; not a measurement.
{"material": "amorphous Zr₀.₇Nb₀.₃O₂.₁₅ on SiGe₃", "family": "amorphous insulators on silicon, germanium and other cubic channels", "design": {"channel": "SiGe3", "host": "Zr", "guest": "Nb", "share": 0.3, "nitrogen": 0}, "what": "one periodic stack of amorphous Zr₀.₇Nb₀.₃O₂.₁₅ and SiGe₃(001), with two interfaces", "formula": "Nb12Zr28Ge64O102Si24", "method": "A stack is periodic, with two abrupt interfaces on SiGe₃(001), and has no native oxide, interlayer, hydrogen or fixed charge. The insulator has just enough extra anions to take the electrons of the faces' cut bonds. The channel is an unstrained, ordered cell of eight atoms, and not a random alloy. The insulator was melted and quenched between the faces by the learned potential PET-MAD, with every mass set to 25 u, under restraints that keep the channel whole, its back bonds free of anions, the anions apart and the film unpolarised. Then r²SCAN relaxed it for up to about eight steps at one k-point, with the channel's inner planes held, and lined up the two sides by the potentials at their atoms. The insulator's edges are medians over 6 cells of the glass alone, which PET-MAD quenched and r²SCAN relaxed. They are from PBE0 with 1/ε∞ of exact exchange, in one snapshot of PET-MAD's zero-point and 300 K vibrations. The channel's edges are HSE06's at r²SCAN's lattice, with the valence edge raised as spin–orbit coupling raises r²SCAN's. The code is our DFT code, but for the channel's lattice and spin–orbit shift and the glass's ε∞, which are VASP's.", "check_against_measurements": {"summary": "This method failed its check, against internal photoemission from one group on 12 channels and photoemission from seven groups on silicon. Between channels, a change in the insulator's conduction edge over the channel's valence edge was 0.68 eV off (root mean square), where 0.5 was allowed and predicting no change gives 0.70. A change of insulator was 0.69 eV off for electrons, against 0.64, and 0.87 for holes, against 0.92. Without silica, both were about twice as far off as predicting no change. Against internal photoemission, the conduction edges of insulators other than silica lay 0.5 eV too low on silicon, on average, and 0.5 eV too high on germanium. Barriers for holes were 0.7 eV too high on average, and Al₂O₃'s and HfO₂'s on silicon 0.9 to 2.3 eV too high. Nine of the alloy channels weren't compared, SiGe among them. The channel's gap, which the barrier for electrons subtracts, is unchecked, as are the density, the permittivity and the bonds.", "properties": {}}, "caveats": ["The potential feels no long-range field, and it sets where the ions near the interface end up, and so the interface's dipole. Melting eight pairs again in r²SCAN moved their mean barriers by up to 0.7 eV, and the standard errors leave that out.", "A stack has a gap if r²SCAN gives it over 0.3 eV at its one k-point. The others are averaged in, and the mean is unsound if they are the majority.", "By our own rule, a cell is partly crystallised if its cations' strongest Bragg peak is over half a perfect crystal's. Glassy ones have 0.15 to 0.4 of it, and some lie between.", "The hybrid's gaps of these glasses can miss those of real films by about 2 eV either way. Silica's is 9.9 eV against a measured 8.9 (Afanas'ev and Stesmans, 2000)."], "this_stack": {"electron_barrier_ev": 1.323, "hole_barrier_ev": 2.913, "r2scan_gap_at_one_k_point_ev": 1.268}, "mean_of_all_stacks": {"electron_barrier_ev": 1.269, "hole_barrier_ev": 2.968, "percent_with_a_gap": 100.0}, "partly_crystallised": false, "strongest_bragg_peak_of_the_cations": 0.189, "mean_atom_of_the_channel_faces": {"bonds_to_insulator_anions": 2.0, "bonds_to_insulator_cations": 0.0, "bonds_along_the_face": 0.0, "share_with_under_four_bonds": 0.0}, "largest_force_left_ev_angstrom": 0.244, "quench_ps": 14.1, "structure_from_learned_potential": {"lattice_angstrom": [[11.229, 0.0, 0.0], [0.0, 11.229, 0.0], [0.0, 0.0, 31.801]], "sites_fractional": [["Ge", 0.999, 0.9909, 0.4363], ["Ge", 0.2598, 0.2622, 0.4406], ["Ge", 0.9881, 0.4968, 0.4367], ["Ge", 0.277, 0.7559, 0.4363], ["Ge", 0.4801, 0.9811, 0.4324], ["Ge", 0.77, 0.2925, 0.4461], ["Ge", 0.4722, 0.4716, 0.4387], ["Ge", 0.7648, 0.7883, 0.4442], ["Ge", 0.3686, 0.1273, 0.3943], ["Ge", 0.3768, 0.6142, 0.3919], ["Ge", 0.8676, 0.1343, 0.4007], ["Ge", 0.86, 0.6297, 0.3984], ["Si", 0.1258, 0.3787, 0.396], ["Si", 0.1321, 0.8707, 0.3953], ["Si", 0.6272, 0.3791, 0.3975], ["Si", 0.6285, 0.8784, 0.3935], ["Si", 0.248, 0.9986, 0.3525], ["Si", 0.2458, 0.4969, 0.3516], ["Si", 0.7523, 0.0046, 0.3538], ["Si", 0.745, 0.5016, 0.3536], ["Ge", 0.9999, 0.2507, 0.3546], ["Ge", 0.9977, 0.7492, 0.3546], ["Ge", 0.5041, 0.2518, 0.3539], ["Ge", 0.5046, 0.7487, 0.3524], ["Ge", 0.1264, 0.1236, 0.309], ["Ge", 0.3736, 0.3764, 0.309], ["Ge", 0.1264, 0.6236, 0.309], ["Ge", 0.3736, 0.8764, 0.309], ["Ge", 0.6264, 0.1236, 0.309], ["Ge", 0.8736, 0.3764, 0.309], ["Ge", 0.6264, 0.6236, 0.309], ["Ge", 0.8736, 0.8764, 0.309], ["Ge", 0.0014, 0.9986, 0.2638], ["Ge", 0.2486, 0.2514, 0.2638], ["Ge", 0.0014, 0.4986, 0.2638], ["Ge", 0.2486, 0.7514, 0.2638], ["Ge", 0.5014, 0.9986, 0.2638], ["Ge", 0.7486, 0.2514, 0.2638], ["Ge", 0.5014, 0.4986, 0.2638], ["Ge", 0.7486, 0.7514, 0.2638], ["Ge", 0.3736, 0.1236, 0.2197], ["Ge", 0.3736, 0.6236, 0.2197], ["Ge", 0.8736, 0.1236, 0.2197], ["Ge", 0.8736, 0.6236, 0.2197], ["Si", 0.1264, 0.3764, 0.2197], ["Si", 0.1264, 0.8764, 0.2197], ["Si", 0.6264, 0.3764, 0.2197], ["Si", 0.6264, 0.8764, 0.2197], ["Si", 0.2486, 0.9986, 0.1766], ["Si", 0.2486, 0.4986, 0.1766], ["Si", 0.7486, 0.9986, 0.1766], ["Si", 0.7486, 0.4986, 0.1766], ["Ge", 0.0014, 0.2514, 0.1765], ["Ge", 0.0014, 0.7514, 0.1765], ["Ge", 0.5014, 0.2514, 0.1765], ["Ge", 0.5014, 0.7514, 0.1765], ["Ge", 0.1264, 0.1236, 0.1324], ["Ge", 0.3736, 0.3764, 0.1324], ["Ge", 0.1264, 0.6236, 0.1324], ["Ge", 0.3736, 0.8764, 0.1324], ["Ge", 0.6264, 0.1236, 0.1324], ["Ge", 0.8736, 0.3764, 0.1324], ["Ge", 0.6264, 0.6236, 0.1324], ["Ge", 0.8736, 0.8764, 0.1324], ["Ge", 0.0022, 0.998, 0.0846], ["Ge", 0.249, 0.2578, 0.0857], ["Ge", 0.9982, 0.5003, 0.0861], ["Ge", 0.2531, 0.7529, 0.0861], ["Ge", 0.4983, 0.0054, 0.0844], ["Ge", 0.7544, 0.2495, 0.0868], ["Ge", 0.5, 0.4982, 0.0866], ["Ge", 0.7506, 0.7573, 0.0858], ["Ge", 0.3784, 0.1433, 0.0386], ["Ge", 0.3707, 0.6195, 0.0414], ["Ge", 0.8699, 0.1204, 0.0394], ["Ge", 0.8794, 0.6321, 0.0415], ["Si", 0.1276, 0.3857, 0.0412], ["Si", 0.1463, 0.8904, 0.0409], ["Si", 0.6435, 0.3888, 0.0453], ["Si", 0.6347, 0.8905, 0.0411], ["Si", 0.2378, 0.0439, 0.9939], ["Si", 0.2225, 0.5281, 0.9951], ["Si", 0.7242, 0.0333, 0.9906], ["Si", 0.7349, 0.5318, 0.9988], ["Ge", 0.0169, 0.2373, 0.9998], ["Ge", 0.03, 0.7469, 0.0026], ["Ge", 0.5366, 0.2616, 0.9978], ["Ge", 0.5232, 0.7376, 0.0056], ["O", 0.2936, 0.3886, 0.7332], ["Nb", 0.9134, 0.0201, 0.6242], ["O", 0.2714, 0.4647, 0.9533], ["O", 0.7379, 0.8128, 0.499], ["Zr", 0.0049, 0.5831, 0.8469], ["O", 0.98, 0.0425, 0.5675], ["Zr", 0.6407, 0.4322, 0.912], ["Zr", 0.4327, 0.6517, 0.5275], ["Zr", 0.8854, 0.9127, 0.5266], ["O", 0.9716, 0.9378, 0.7182], ["O", 0.6794, 0.3346, 0.5927], ["O", 0.8059, 0.5008, 0.7319], ["O", 0.0261, 0.0955, 0.6542], ["O", 0.0646, 0.4089, 0.6388], ["Zr", 0.9238, 0.897, 0.9065], ["O", 0.0637, 0.0552, 0.7998], ["Nb", 0.6888, 0.6168, 0.7157], ["O", 0.75, 0.2725, 0.8977], ["O", 0.2169, 0.8855, 0.801], ["Nb", 0.6249, 0.2759, 0.6425], ["O", 0.4299, 0.9899, 0.775], ["O", 0.754, 0.9117, 0.5771], ["O", 0.7391, 0.779, 0.9011], ["O", 0.8492, 0.6272, 0.8058], ["Zr", 0.2745, 0.0729, 0.785], ["O", 0.4317, 0.4723, 0.7847], ["Zr", 0.3989, 0.0312, 0.8966], ["Zr", 0.2183, 0.4072, 0.896], ["Zr", 0.0465, 0.876, 0.775], ["O", 0.1241, 0.5665, 0.7112], ["O", 0.155, 0.6788, 0.8742], ["O", 0.9289, 0.0919, 0.8967], ["Nb", 0.137, 0.098, 0.5325], ["O", 0.261, 0.2665, 0.6608], ["Zr", 0.2776, 0.3869, 0.8007], ["Zr", 0.495, 0.5741, 0.6418], ["O", 0.5923, 0.7546, 0.8353], ["O", 0.6258, 0.1365, 0.9788], ["O", 0.5334, 0.3502, 0.9508], ["O", 0.5016, 0.1846, 0.8826], ["O", 0.3682, 0.879, 0.4481], ["O", 0.2837, 0.7399, 0.5653], ["O", 0.5112, 0.7953, 0.5185], ["Zr", 0.9715, 0.5938, 0.747], ["O", 0.4005, 0.2271, 0.7956], ["O", 0.7856, 0.0564, 0.512], ["Zr", 0.7755, 0.7799, 0.8342], ["O", 0.3558, 0.6763, 0.8232], ["O", 0.2718, 0.6841, 0.487], ["O", 0.6121, 0.3283, 0.7699], ["O", 0.153, 0.2367, 0.569], ["O", 0.8994, 0.8743, 0.4528], ["Zr", 0.9925, 0.2396, 0.776], ["Nb", 0.2544, 0.7833, 0.8484], ["O", 0.5529, 0.5868, 0.8928], ["O", 0.1738, 0.2417, 0.8982], ["O", 0.5174, 0.1502, 0.6324], ["O", 0.1224, 0.1253, 0.9829], ["O", 0.773, 0.9416, 0.6648], ["Nb", 0.5281, 0.262, 0.8308], ["O", 0.101, 0.5037, 0.5565], ["O", 0.1998, 0.1858, 0.4846], ["O", 0.4915, 0.9147, 0.5879], ["Nb", 0.0519, 0.3641, 0.5828], ["O", 0.9752, 0.4552, 0.7877], ["O", 0.9858, 0.2589, 0.8465], ["O", 0.6404, 0.5788, 0.782], ["O", 0.2395, 0.0469, 0.7178], ["O", 0.5721, 0.9704, 0.8946], ["O", 0.4268, 0.7448, 0.6411], ["Zr", 0.5674, 0.7792, 0.9021], ["O", 0.6122, 0.413, 0.8446], ["O", 0.9344, 0.7493, 0.8655], ["O", 0.4814, 0.7946, 0.957], ["O", 0.0627, 0.3186, 0.7202], ["O", 0.8861, 0.1355, 0.7417], ["O", 0.3752, 0.8517, 0.8823], ["Zr", 0.77, 0.4554, 0.8002], ["O", 0.0512, 0.586, 0.4757], ["O", 0.3677, 0.3846, 0.8584], ["O", 0.8407, 0.465, 0.8635], ["O", 0.9917, 0.878, 0.6343], ["Nb", 0.1752, 0.3882, 0.6878], ["O", 0.7046, 0.2825, 0.4953], ["O", 0.0104, 0.7831, 0.5355], ["O", 0.8611, 0.8652, 0.7825], ["O", 0.3781, 0.7568, 0.7239], ["O", 0.6303, 0.6271, 0.9872], ["O", 0.7664, 0.1285, 0.6184], ["Zr", 0.7464, 0.2043, 0.5494], ["O", 0.7966, 0.9563, 0.8548], ["Zr", 0.0906, 0.1036, 0.8662], ["Zr", 0.1228, 0.9351, 0.6751], ["Nb", 0.9201, 0.3279, 0.8952], ["Nb", 0.2543, 0.687, 0.6939], ["O", 0.7697, 0.4745, 0.9533], ["Zr", 0.4796, 0.3805, 0.7299], ["Zr", 0.7156, 0.0845, 0.8855], ["O", 0.6693, 0.6226, 0.6571], ["O", 0.5001, 0.9688, 0.6769], ["Zr", 0.3631, 0.1209, 0.6747], ["O", 0.5319, 0.5495, 0.7114], ["O", 0.607, 0.0954, 0.5625], ["O", 0.0912, 0.9297, 0.8817], ["O", 0.8211, 0.286, 0.7914], ["O", 0.0351, 0.4612, 0.8993], ["O", 0.0589, 0.6953, 0.7905], ["O", 0.1647, 0.4769, 0.8356], ["Zr", 0.1237, 0.6605, 0.5264], ["O", 0.3666, 0.3666, 0.4591], ["O", 0.5495, 0.0289, 0.4778], ["Zr", 0.5048, 0.8932, 0.7325], ["O", 0.9583, 0.2911, 0.9519], ["O", 0.4645, 0.2053, 0.7141], ["O", 0.5115, 0.3909, 0.6581], ["O", 0.9709, 0.8195, 0.959], ["O", 0.1785, 0.2383, 0.7906], ["O", 0.3125, 0.5447, 0.6664], ["O", 0.5106, 0.5533, 0.4828], ["O", 0.2732, 0.9861, 0.6351], ["Zr", 0.7187, 0.1782, 0.7524], ["Zr", 0.5132, 0.5838, 0.827], ["O", 0.9106, 0.3044, 0.5642], ["O", 0.2438, 0.9957, 0.5481], ["O", 0.282, 0.0686, 0.851], ["O", 0.3114, 0.0219, 0.9508], ["O", 0.2048, 0.7783, 0.6476], ["O", 0.6514, 0.7809, 0.7315], ["O", 0.7076, 0.2574, 0.6932], ["O", 0.1403, 0.8057, 0.7224], ["O", 0.4816, 0.5698, 0.5804], ["Nb", 0.8069, 0.8908, 0.7228], ["Zr", 0.612, 0.9423, 0.5278], ["O", 0.8958, 0.3839, 0.4587], ["Zr", 0.6291, 0.9976, 0.6228], ["O", 0.6766, 0.997, 0.7421], ["O", 0.1298, 0.6335, 0.9828], ["O", 0.6492, 0.1471, 0.8217], ["Nb", 0.3439, 0.8488, 0.6061], ["O", 0.0325, 0.0135, 0.4909], ["O", 0.7732, 0.9937, 0.9448], ["O", 0.8568, 0.719, 0.7153]]}, "structure_after_r2scan": {"lattice_angstrom": [[11.229, 0.0, 0.0], [0.0, 11.229, 0.0], [0.0, 0.0, 31.801]], "sites_fractional": [["Ge", 0.001, 0.9863, 0.435], ["Ge", 0.263, 0.2643, 0.4401], ["Ge", 0.9902, 0.4875, 0.4385], ["Ge", 0.2821, 0.7571, 0.4395], ["Ge", 0.48, 0.9799, 0.4296], ["Ge", 0.7723, 0.2868, 0.4477], ["Ge", 0.4745, 0.472, 0.4413], ["Ge", 0.7716, 0.7815, 0.4409], ["Ge", 0.3678, 0.1273, 0.3938], ["Ge", 0.3768, 0.613, 0.3945], ["Ge", 0.8695, 0.1312, 0.4014], ["Ge", 0.8668, 0.6221, 0.3985], ["Si", 0.1275, 0.3771, 0.3963], ["Si", 0.1371, 0.8685, 0.3964], ["Si", 0.6289, 0.3775, 0.4001], ["Si", 0.6305, 0.8754, 0.3927], ["Si", 0.2482, 0.9977, 0.352], ["Si", 0.2466, 0.4977, 0.352], ["Si", 0.7528, 0.0043, 0.3532], ["Si", 0.7445, 0.4996, 0.3539], ["Ge", 0.0003, 0.2501, 0.3544], ["Ge", 0.9998, 0.7494, 0.3545], ["Ge", 0.5051, 0.2531, 0.354], ["Ge", 0.5031, 0.7462, 0.3523], ["Ge", 0.1264, 0.1236, 0.309], ["Ge", 0.3736, 0.3764, 0.309], ["Ge", 0.1264, 0.6236, 0.309], ["Ge", 0.3736, 0.8764, 0.309], ["Ge", 0.6264, 0.1236, 0.309], ["Ge", 0.8736, 0.3764, 0.309], ["Ge", 0.6264, 0.6236, 0.309], ["Ge", 0.8736, 0.8764, 0.309], ["Ge", 0.0014, 0.9986, 0.2638], ["Ge", 0.2486, 0.2514, 0.2638], ["Ge", 0.0014, 0.4986, 0.2638], ["Ge", 0.2486, 0.7514, 0.2638], ["Ge", 0.5014, 0.9986, 0.2638], ["Ge", 0.7486, 0.2514, 0.2638], ["Ge", 0.5014, 0.4986, 0.2638], ["Ge", 0.7486, 0.7514, 0.2638], ["Ge", 0.3736, 0.1236, 0.2197], ["Ge", 0.3736, 0.6236, 0.2197], ["Ge", 0.8736, 0.1236, 0.2197], ["Ge", 0.8736, 0.6236, 0.2197], ["Si", 0.1264, 0.3764, 0.2197], ["Si", 0.1264, 0.8764, 0.2197], ["Si", 0.6264, 0.3764, 0.2197], ["Si", 0.6264, 0.8764, 0.2197], ["Si", 0.2486, 0.9986, 0.1766], ["Si", 0.2486, 0.4986, 0.1766], ["Si", 0.7486, 0.9986, 0.1766], ["Si", 0.7486, 0.4986, 0.1766], ["Ge", 0.0014, 0.2514, 0.1765], ["Ge", 0.0014, 0.7514, 0.1765], ["Ge", 0.5014, 0.2514, 0.1765], ["Ge", 0.5014, 0.7514, 0.1765], ["Ge", 0.1264, 0.1236, 0.1324], ["Ge", 0.3736, 0.3764, 0.1324], ["Ge", 0.1264, 0.6236, 0.1324], ["Ge", 0.3736, 0.8764, 0.1324], ["Ge", 0.6264, 0.1236, 0.1324], ["Ge", 0.8736, 0.3764, 0.1324], ["Ge", 0.6264, 0.6236, 0.1324], ["Ge", 0.8736, 0.8764, 0.1324], ["Ge", 0.0011, 0.9959, 0.0863], ["Ge", 0.2483, 0.2562, 0.0866], ["Ge", 0.9965, 0.4997, 0.0875], ["Ge", 0.2528, 0.7502, 0.0871], ["Ge", 0.4987, 0.0042, 0.0858], ["Ge", 0.7535, 0.2478, 0.0875], ["Ge", 0.4987, 0.4968, 0.0875], ["Ge", 0.7504, 0.7542, 0.087], ["Ge", 0.3753, 0.1373, 0.0402], ["Ge", 0.3645, 0.6119, 0.0419], ["Ge", 0.8643, 0.111, 0.041], ["Ge", 0.8731, 0.625, 0.0425], ["Si", 0.1209, 0.3802, 0.0432], ["Si", 0.1404, 0.8842, 0.043], ["Si", 0.637, 0.3829, 0.0462], ["Si", 0.6303, 0.8832, 0.0431], ["Si", 0.2303, 0.0367, 0.9985], ["Si", 0.2128, 0.5188, 0.9969], ["Si", 0.7183, 0.0195, 0.993], ["Si", 0.7244, 0.5268, 0.0007], ["Ge", 0.0093, 0.2302, 0.0045], ["Ge", 0.0242, 0.7405, 0.0061], ["Ge", 0.5329, 0.2511, 0.0001], ["Ge", 0.5148, 0.7342, 0.0091], ["O", 0.2765, 0.3457, 0.74], ["Nb", 0.9212, 0.9919, 0.6223], ["O", 0.2534, 0.4514, 0.9545], ["O", 0.7433, 0.8031, 0.4962], ["Zr", 0.9757, 0.5494, 0.8512], ["O", 0.9933, 0.0218, 0.5678], ["Zr", 0.6525, 0.3992, 0.9121], ["Zr", 0.4384, 0.6533, 0.5317], ["Zr", 0.8975, 0.8973, 0.524], ["O", 0.9651, 0.8933, 0.7209], ["O", 0.6625, 0.2925, 0.5967], ["O", 0.7957, 0.4637, 0.7349], ["O", 0.0257, 0.0573, 0.6585], ["O", 0.0584, 0.3678, 0.6425], ["Zr", 0.9108, 0.8817, 0.9098], ["O", 0.0483, 0.0037, 0.7987], ["Nb", 0.6825, 0.583, 0.7196], ["O", 0.7418, 0.2263, 0.9049], ["O", 0.1992, 0.8379, 0.8064], ["Nb", 0.6174, 0.2237, 0.6469], ["O", 0.4135, 0.9386, 0.7875], ["O", 0.7814, 0.8853, 0.5782], ["O", 0.7205, 0.7562, 0.9055], ["O", 0.8056, 0.5866, 0.8233], ["Zr", 0.2602, 0.0248, 0.7888], ["O", 0.4187, 0.4157, 0.7947], ["Zr", 0.3826, 0.9956, 0.9006], ["Zr", 0.1924, 0.3898, 0.8982], ["Zr", 0.0315, 0.8266, 0.777], ["O", 0.1156, 0.5181, 0.7149], ["O", 0.1357, 0.6379, 0.8801], ["O", 0.9392, 0.0774, 0.9055], ["Nb", 0.1425, 0.0936, 0.5302], ["O", 0.2545, 0.2186, 0.6688], ["Zr", 0.2501, 0.3405, 0.8048], ["Zr", 0.4892, 0.5228, 0.645], ["O", 0.5759, 0.7259, 0.8373], ["O", 0.6158, 0.1196, 0.9852], ["O", 0.5357, 0.328, 0.951], ["O", 0.4908, 0.1482, 0.8837], ["O", 0.3775, 0.8769, 0.4518], ["O", 0.2852, 0.7199, 0.5717], ["O", 0.5191, 0.7997, 0.525], ["Zr", 0.9614, 0.5522, 0.7466], ["O", 0.3802, 0.181, 0.7959], ["O", 0.7895, 0.0427, 0.5137], ["Zr", 0.7608, 0.7549, 0.8397], ["O", 0.3431, 0.6308, 0.833], ["O", 0.2763, 0.6863, 0.4913], ["O", 0.5929, 0.297, 0.7729], ["O", 0.1508, 0.2283, 0.57], ["O", 0.907, 0.865, 0.4524], ["Zr", 0.9699, 0.1705, 0.7756], ["Nb", 0.2365, 0.7411, 0.8546], ["O", 0.5487, 0.5541, 0.8943], ["O", 0.1181, 0.2292, 0.8984], ["O", 0.5272, 0.0824, 0.6407], ["O", 0.1211, 0.1255, 0.988], ["O", 0.7651, 0.9098, 0.6689], ["Nb", 0.4978, 0.2382, 0.8322], ["O", 0.0964, 0.4935, 0.5629], ["O", 0.1976, 0.1901, 0.484], ["O", 0.4966, 0.849, 0.607], ["Nb", 0.0462, 0.3485, 0.5848], ["O", 0.9469, 0.4363, 0.795], ["O", 0.9508, 0.201, 0.8407], ["O", 0.6258, 0.5405, 0.7815], ["O", 0.23, 0.0069, 0.7239], ["O", 0.5517, 0.9335, 0.8963], ["O", 0.4025, 0.6807, 0.6584], ["Zr", 0.551, 0.7419, 0.9061], ["O", 0.5968, 0.3801, 0.8472], ["O", 0.9192, 0.7263, 0.8702], ["O", 0.4683, 0.7845, 0.9599], ["O", 0.0497, 0.269, 0.7261], ["O", 0.8403, 0.0511, 0.7485], ["O", 0.3505, 0.8159, 0.8888], ["Zr", 0.7561, 0.413, 0.8023], ["O", 0.0575, 0.5691, 0.4791], ["O", 0.3365, 0.325, 0.8628], ["O", 0.8216, 0.4012, 0.8681], ["O", 0.9867, 0.844, 0.6352], ["Nb", 0.1639, 0.3387, 0.6916], ["O", 0.7106, 0.2677, 0.498], ["O", 0.0161, 0.769, 0.5369], ["O", 0.8441, 0.8279, 0.7861], ["O", 0.3607, 0.6912, 0.7384], ["O", 0.6239, 0.6264, 0.9901], ["O", 0.7742, 0.0957, 0.6195], ["Zr", 0.7474, 0.189, 0.5519], ["O", 0.7857, 0.9388, 0.86], ["Zr", 0.0789, 0.0729, 0.8641], ["Zr", 0.1095, 0.8876, 0.6793], ["Nb", 0.9203, 0.2703, 0.8982], ["Nb", 0.252, 0.6355, 0.6992], ["O", 0.7592, 0.4686, 0.9559], ["Zr", 0.4591, 0.3461, 0.7331], ["Zr", 0.6805, 0.0586, 0.8859], ["O", 0.6585, 0.5786, 0.6608], ["O", 0.4476, 0.9096, 0.6923], ["Zr", 0.3638, 0.0675, 0.6818], ["O", 0.5206, 0.5057, 0.7141], ["O", 0.6097, 0.0543, 0.5646], ["O", 0.0746, 0.9009, 0.8823], ["O", 0.8102, 0.2511, 0.7791], ["O", 0.0131, 0.4291, 0.901], ["O", 0.0283, 0.6522, 0.7947], ["O", 0.1467, 0.4466, 0.8371], ["Zr", 0.1282, 0.6447, 0.529], ["O", 0.369, 0.3659, 0.4613], ["O", 0.5516, 0.0398, 0.4736], ["Zr", 0.4837, 0.8358, 0.7449], ["O", 0.9383, 0.2746, 0.9575], ["O", 0.4741, 0.1639, 0.7177], ["O", 0.5014, 0.3401, 0.6602], ["O", 0.9598, 0.8118, 0.9631], ["O", 0.153, 0.1887, 0.7998], ["O", 0.3, 0.4831, 0.6731], ["O", 0.5088, 0.5532, 0.4867], ["O", 0.2645, 0.9442, 0.6386], ["Zr", 0.6788, 0.1399, 0.7538], ["Zr", 0.5065, 0.5513, 0.8296], ["O", 0.9042, 0.2852, 0.5665], ["O", 0.2553, 0.9986, 0.5429], ["O", 0.2647, 0.0376, 0.8562], ["O", 0.2977, 0.007, 0.9548], ["O", 0.1947, 0.7339, 0.6536], ["O", 0.6441, 0.7475, 0.7339], ["O", 0.708, 0.2191, 0.6952], ["O", 0.1313, 0.7545, 0.7265], ["O", 0.4776, 0.562, 0.5844], ["Nb", 0.7895, 0.8774, 0.729], ["Zr", 0.6223, 0.9413, 0.5172], ["O", 0.8982, 0.3761, 0.4618], ["Zr", 0.6491, 0.9452, 0.6181], ["O", 0.6409, 0.9593, 0.7467], ["O", 0.1237, 0.6278, 0.9857], ["O", 0.6286, 0.125, 0.823], ["Nb", 0.3423, 0.8006, 0.62], ["O", 0.0354, 0.0062, 0.49], ["O", 0.7588, 0.9794, 0.9463], ["O", 0.8474, 0.6792, 0.7215]]}, "definitions": "The barrier for holes is the channel's valence edge less the insulator's, and that for electrons is the insulator's conduction edge less the channel's. By our own rule, the glass's valence edge passes over one filled level for every 20 anions, which in oxides usually puts it 0.2 to 0.7 eV under the highest, and with nitrogen can put it further. Its conduction edge passes over up to as many empty levels that are spread over fewer than ten atoms.", "run_times": ["r²SCAN and HSE06 on the channel's crystal in our DFT code (8 atoms): 227 s on 16 vCPUs (AMD EPYC).", "melt, quench and vibrations of the glass with PET-MAD, 6 runs (104 atoms): 1,535 to 2,185 s each on 4 vCPUs (AMD EPYC).", "r²SCAN relaxation of the glass in our DFT code, 6 runs (104 atoms): 171 to 678 s each on 16 vCPUs (AMD EPYC, Intel Xeon).", "levels of the glass in our DFT code, once with HSE06 and twice with dielectric-dependent PBE0, 6 runs (104 atoms): 225 to 460 s each on 16 vCPUs (AMD EPYC, Intel Xeon).", "melt and quench of the insulator on the channel with PET-MAD, 10 runs (230 atoms): 650 to 1,394 s each on 16 vCPUs (AMD EPYC, Intel Xeon).", "r²SCAN relaxation of the stack in our DFT code, 10 runs (230 atoms): 234 to 613 s each on 16 vCPUs (AMD EPYC, Intel Xeon)."]}